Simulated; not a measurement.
{"material": "GaSe-type Ga₂SSe (Se–Ga–Ga–S from the bottom) on GaS, antiparallel", "series": ["One layer on GaS, antiparallel, on a common lattice: the upper layer changes", "GaSe-type Ga₂SSe (Se–Ga–Ga–S from the bottom) on one layer, antiparallel, on a common lattice: the lower layer changes"], "method": "Plane-wave PAW DFT in VASP, with static nuclei and a dipole correction, for a free-standing stack. It's relaxed in r²SCAN+rVV10 at 480 eV and 12×12 k-points, and again in each of rev-vdW-DF2, optB86b-vdW and LDA, on that method's own lattice. The layers are strained to one lattice, at which their tensions cancel, so there is no moiré. HSE06-D3(BJ) gives single points on the r²SCAN+rVV10 structures, at 350 eV and 9×9 k-points. Levels are generalised Kohn–Sham ones, on the mesh and the lines of symmetry, or for HSE06 on its mesh and at the main method's edges and valleys. Spin–orbit coupling is left out unless it's named, and starts with spin were tried in r²SCAN+rVV10. Each layer's type of structure is assumed, and it may never have been made in that form. The whole upper layer is shifted along the cell's long diagonal, and at each shift only its mean place in the plane is held. Each stacking keeps its symmetry, which in the hollows is threefold. Barriers and stresses are read from a Fourier series through those energies and slopes. Real bilayers switch by moving their walls, so the barrier gives no coercive field. The FFT grids are set by hand, so that compared runs share them, and VASP warns wherever one is under its accurate size.", "definitions": "In the eclipsed stacking the facing anions lie over each other, and the hollow ones are a third and two thirds of the cell's long diagonal from it. A stacking's letters are its planes' sites from the bottom, with capitals for the anions and a space between layers. Two layers are parallel if the sites run the same way from the first plane of each to its second. The binding energy is against the layers alone on the same lattice, per area of one interface, and a spacing is between the facing planes of atoms. The potential's step is the electrostatic potential in the vacuum above less that below, and so is positive where the dipole points up. An electron's vacuum level is that much higher below than above. The polarisation is the dipole per area, which is ε₀ times the step. The moved electrons are those that cross the middle of a gap as the layers are put together.", "known_errors": ["Against measurements, r²SCAN+rVV10's mean absolute error, as a share of their mean, is 16% for the steps of BN's and four dichalcogenides' parallel stacks of 2 to 6 layers (chiefly Wang et al., arXiv:2108.07659, and Cao et al., arXiv:2407.20303; 14 values, mostly too low; 18% in changes between like cases, with 13 of 16 the right way; mark met); 2.8% for a BN bilayer's steps up to 1.7 GPa (arXiv:2609.30491; 5 values, mostly too high; 13% in changes between like cases, with 10 of 10 the right way; mark met); 6% for the splittings at K between the layers of WSe₂ (2 values; 36% in changes between like cases, with 1 of 1 the right way; mark met); 7% for bilayers' shear modes (10 values, mostly too low; 29% in changes between like cases, with 4 of 4 the right way; mark met); 6% for their breathing modes (7 values, mostly too low; 48% in changes between like cases, with 5 of 5 the right way; mark met); 51% for a shear wall's width in WS₂ (Weston et al., arXiv:1911.12664, who don't define it; 1 value, too high; mark missed); 0.3% for hexagonal layers' lattice constants, against their bulk crystals' (11 values, mostly too high; 2.2% in changes between like cases, with 53 of 53 the right way; mark met); 1.6% for the distances between layers' middles, against their bulk crystals' (13 values, mostly too high; 3.4% in changes between like cases, with 67 of 67 the right way; mark met). The marks are our own, and were set beforehand.", "Barriers and binding energies weren't checked against measurements. In an early sample of these bilayers, the bridge's energy differs from the RPA's by 6% (40 cases, and 30% at worst) in r²SCAN+rVV10, and by 77% (40 cases, mostly above, and 124% at worst) in HSE06-D3(BJ). Neither the RPA nor HSE06-D3(BJ) has its own spacings, on which that energy depends steeply.", "The LDA has no long-range dispersion. Its binding energies in an early sample of bilayers differ from r²SCAN+rVV10's by 34% (144 cases, mostly below, and 50% at worst).", "In an early sample, Quantum ESPRESSO differs from VASP by 7% (47 cases, mostly below, and at worst −9.9 against +1.9 mV) in the step, and 11% (56 cases, mostly below, and 18% at worst) in the bridge's energy. Each such percentage is the sum of the differences' sizes over the sum of the values'. A later case can differ by more than the sample's worst.", "A Janus layer's own step differs between the codes through Quantum ESPRESSO's potentials, which were made for PBE. In one MoSSe layer its step is 11% under VASP's with PseudoDojo's and 5% over with SG15's, while harder potentials move VASP's by under 2%.", "Band edges and gaps weren't checked against measurements. These methods' gaps, HSE06's included, are usually under a free layer's quasiparticle gap."], "layers_from_the_bottom": [{"layer": "GaS", "structure": "of GaSe's type", "r²SCAN+rVV10": {"own_lattice_constant_A": 3.576, "strain_percent": 1.18, "size_of_its_own_step_V": 0.0}}, {"layer": "GaSe-type Ga₂SSe (Se–Ga–Ga–S from the bottom)", "structure": "of GaSe's type", "r²SCAN+rVV10": {"own_lattice_constant_A": 3.664, "strain_percent": -1.25, "size_of_its_own_step_V": 0.214}}], "symmetry": "The two hollow stackings aren't related by symmetry, so they can differ in energy, and their dipoles needn't be opposite.", "lattice_constant_A": {"r²SCAN+rVV10": 3.618, "rev-vdW-DF2": 3.645, "optB86b-vdW": 3.636, "LDA": 3.574}, "binding_energy_in_the_lower_hollow_meV_per_A2": {"r²SCAN+rVV10": 15.26, "LDA": 8.62}, "stackings": {"first hollow": {"sites": "AbbA BaaB", "spacing_A": {"r²SCAN+rVV10": 3.277, "rev-vdW-DF2": 3.226, "optB86b-vdW": 3.225, "LDA": 3.111}, "potential's_step_mV": {"r²SCAN+rVV10": -207.1, "rev-vdW-DF2": -236.5, "optB86b-vdW": -239.0, "LDA": -198.0, "HSE06-D3(BJ)": -207.9}, "upward_force_left_on_the_upper_layer_eV_per_A_per_cell": {"HSE06-D3(BJ)": -0.073}, "electrons_moved_up_1e12_per_cm2": {"r²SCAN+rVV10": [-0.23]}, "shear_mode_of_rigid_layers_per_cm": {"r²SCAN+rVV10": 14.6, "rev-vdW-DF2": 14.0, "optB86b-vdW": 14.2, "LDA": 15.0}, "breathing_mode_of_rigid_layers_per_cm": {"r²SCAN+rVV10": 29.1, "rev-vdW-DF2": 28.8, "optB86b-vdW": 29.0, "LDA": 29.3}, "gap_eV": {"r²SCAN+rVV10": 2.213, "rev-vdW-DF2": 1.748, "rev-vdW-DF2 with spin–orbit coupling": 1.71, "optB86b-vdW": 1.835, "LDA": 1.804, "HSE06": 2.67}, "valence_and_conduction_edges_against_the_vacuum_above_eV": {"r²SCAN+rVV10": [-6.23, -4.017], "rev-vdW-DF2": [-6.204, -4.456], "rev-vdW-DF2 with spin–orbit coupling": [-6.167, -4.457], "optB86b-vdW": [-6.178, -4.342], "LDA": [-6.112, -4.308], "HSE06": [-6.519, -3.848]}, "their_places": {"r²SCAN+rVV10": ["0.17 of the way from Γ to K, with 38% and 62% on the layers from the bottom", "M, with 86% and 14% on the layers from the bottom"], "rev-vdW-DF2 with spin–orbit coupling": ["Γ, with 0% and 100% on the layers from the bottom", "Γ, with 84% and 16% on the layers from the bottom"], "HSE06": ["0.17 of the way from Γ to K, with 37% and 63% on the layers from the bottom", "M, with 86% and 14% on the layers from the bottom"]}}, "second hollow": {"sites": "AbbA CbbC", "energy_over_the_first_hollow_meV_per_cell": {"r²SCAN+rVV10": 3.96, "rev-vdW-DF2": 0.58, "optB86b-vdW": 0.78, "LDA": 4.74, "HSE06-D3(BJ)": 1.05}, "spacing_A": {"r²SCAN+rVV10": 3.271, "rev-vdW-DF2": 3.181, "optB86b-vdW": 3.185, "LDA": 3.087}, "potential's_step_mV": {"r²SCAN+rVV10": -209.3, "rev-vdW-DF2": -234.5, "optB86b-vdW": -236.6, "LDA": -193.7, "HSE06-D3(BJ)": -212.6}, "upward_force_left_on_the_upper_layer_eV_per_A_per_cell": {"HSE06-D3(BJ)": -0.075}, "electrons_moved_up_1e12_per_cm2": {"r²SCAN+rVV10": [-0.28]}, "shear_mode_of_rigid_layers_per_cm": {"r²SCAN+rVV10": 14.1, "rev-vdW-DF2": 14.8, "optB86b-vdW": 14.8, "LDA": 14.8}, "breathing_mode_of_rigid_layers_per_cm": {"r²SCAN+rVV10": 26.9, "rev-vdW-DF2": 27.2, "optB86b-vdW": 27.4, "LDA": 26.0}, "gap_eV": {"r²SCAN+rVV10": 2.209, "rev-vdW-DF2": 1.722, "rev-vdW-DF2 with spin–orbit coupling": 1.704, "optB86b-vdW": 1.812, "LDA": 1.792, "HSE06": 2.674}, "valence_and_conduction_edges_against_the_vacuum_above_eV": {"r²SCAN+rVV10": [-6.221, -4.013], "rev-vdW-DF2": [-6.179, -4.457], "rev-vdW-DF2 with spin–orbit coupling": [-6.162, -4.459], "optB86b-vdW": [-6.155, -4.344], "LDA": [-6.089, -4.297], "HSE06": [-6.512, -3.838]}, "their_places": {"r²SCAN+rVV10": ["0.17 of the way from Γ to K, with 38% and 62% on the layers from the bottom", "M, with 90% and 10% on the layers from the bottom"], "rev-vdW-DF2 with spin–orbit coupling": ["0.17 of the way from Γ to K, with 36% and 64% on the layers from the bottom", "Γ, with 84% and 16% on the layers from the bottom"], "HSE06": ["0.17 of the way from Γ to K, with 37% and 63% on the layers from the bottom", "M, with 92% and 8% on the layers from the bottom"]}}, "bridge": {"sites": "midway between the hollows", "energy_over_the_first_hollow_meV_per_cell": {"r²SCAN+rVV10": 13.99, "LDA": 14.1, "HSE06-D3(BJ)": 19.24}, "spacing_A": {"r²SCAN+rVV10": 3.39, "LDA": 3.227}, "potential's_step_mV": {"r²SCAN+rVV10": -213.8, "LDA": -204.5, "HSE06-D3(BJ)": -215.7}, "upward_force_left_on_the_upper_layer_eV_per_A_per_cell": {"HSE06-D3(BJ)": -0.076}}, "eclipsed": {"sites": "AbbA AccA", "energy_over_the_first_hollow_meV_per_cell": {"r²SCAN+rVV10": 61.82, "optB86b-vdW": 62.33, "LDA": 50.85, "HSE06-D3(BJ)": 92.28}, "spacing_A": {"r²SCAN+rVV10": 3.881, "rev-vdW-DF2": 3.796, "optB86b-vdW": 3.789, "LDA": 3.771}, "potential's_step_mV": {"r²SCAN+rVV10": -231.4, "rev-vdW-DF2": -268.8, "optB86b-vdW": -271.4, "LDA": -228.5, "HSE06-D3(BJ)": -233.0}, "upward_force_left_on_the_upper_layer_eV_per_A_per_cell": {"HSE06-D3(BJ)": -0.071}}}, "sliding_between_the_hollows": {"change_in_the_step_from_the_first_to_the_second_mV": {"r²SCAN+rVV10": -2.2, "rev-vdW-DF2": 2.1, "optB86b-vdW": 2.3, "LDA": 4.3, "HSE06-D3(BJ)": -4.7}, "half_the_change_in_polarisation_pC_per_m": {"r²SCAN+rVV10": 0.01, "rev-vdW-DF2": 0.009, "optB86b-vdW": 0.01, "LDA": 0.019, "HSE06-D3(BJ)": 0.021}, "methods_agree_on_that_change's_sign": "no", "methods_agree_on_the_lower_hollow": "yes", "barrier_from_the_lower_hollow_meV_per_cell": {"r²SCAN+rVV10": 14.16, "LDA": 14.38}, "barrier_from_the_lower_hollow_meV_per_A2": {"r²SCAN+rVV10": 1.249, "LDA": 1.3}, "barrier_from_the_higher_hollow_meV_per_cell": {"r²SCAN+rVV10": 10.2, "LDA": 9.65}, "largest_shear_stress_out_of_the_lower_hollow_MPa": {"r²SCAN+rVV10": 275.0, "optB86b-vdW": 260.0, "LDA": 290.0}}, "r²SCAN+rVV10_along_the_long_diagonal": {"shift_from_the_eclipsed_stacking_A": [0.0, 1.045, 2.089, 2.611, 3.134, 3.656, 4.178, 5.223], "energy_meV_per_cell": [61.82, 38.18, 0.0, 7.21, 13.99, 10.28, 3.96, 39.43], "spacing_A": [3.881, 3.613, 3.277, 3.335, 3.39, 3.335, 3.271, 3.616], "potential's_step_mV": [-231.4, -224.0, -207.1, -210.9, -213.8, -212.8, -209.3, -224.6]}, "r²SCAN+rVV10_structure_in_the_first_hollow": {"cell_A": [[3.1336, -1.8092, 0.0], [3.1336, 1.8092, 0.0], [0.0, 0.0, 27.0]], "fractional_positions": {"S": "0.0000 0.0000 0.2678; 0.0000 0.0000 0.4363; 0.3333 0.3333 0.7323", "Ga": "0.3333 0.3333 0.3069; 0.3333 0.3333 0.3972; 0.0000 0.0000 0.6030; 0.0000 0.0000 0.6931", "Se": "0.3333 0.3333 0.5577"}}, "run_times": ["r²SCAN+rVV10 relaxation in VASP, 8 runs (4 atoms): 162 to 828 s each on 8 vCPUs (AMD EPYC, Intel Xeon).", "r²SCAN+rVV10 relaxation in VASP, 7 runs (4 to 8 atoms): 309 to 960 s each on 16 vCPUs (AMD EPYC, Intel Xeon).", "r²SCAN+rVV10 relaxation in VASP, 6 runs (8 atoms): 526 to 1,020 s each on 32 vCPUs (AMD EPYC).", "r²SCAN+rVV10 single point and bands in VASP, 2 runs (8 atoms): 227 to 307 s each on 32 vCPUs (AMD EPYC).", "r²SCAN+rVV10 single points in VASP, 2 runs (8 atoms): 955 to 1,324 s each on 16 vCPUs (AMD EPYC).", "rev-vdW-DF2 relaxation in VASP, 13 runs (4 to 8 atoms): 61 to 491 s each on 8 vCPUs (AMD EPYC, Intel Xeon).", "rev-vdW-DF2 relaxation in VASP, 5 runs (8 atoms): 252 to 524 s each on 16 vCPUs (AMD EPYC, Intel Xeon).", "rev-vdW-DF2 single point and bands in VASP, 2 runs (8 atoms): 124 to 197 s each on 16 vCPUs (AMD EPYC, Intel Xeon).", "rev-vdW-DF2 single point and bands with spin–orbit coupling in VASP, 2 runs (8 atoms): 557 to 675 s each on 32 vCPUs (AMD EPYC).", "rev-vdW-DF2 single points in VASP, 2 runs (8 atoms): 487 to 723 s each on 8 vCPUs (AMD EPYC, Intel Xeon).", "optB86b-vdW relaxation in VASP, 13 runs (4 to 8 atoms): 55 to 447 s each on 8 vCPUs (AMD EPYC, Intel Xeon).", "optB86b-vdW relaxation in VASP, 5 runs (8 atoms): 229 to 612 s each on 16 vCPUs (AMD EPYC).", "optB86b-vdW single point and bands in VASP, 2 runs (8 atoms): 136 to 147 s each on 16 vCPUs (Intel Xeon).", "optB86b-vdW single points in VASP, 2 runs (8 atoms): 706 to 955 s each on 8 vCPUs (AMD EPYC).", "LDA relaxation in VASP, 13 runs (4 to 8 atoms): 36 to 278 s each on 8 vCPUs (AMD EPYC, Intel Xeon).", "LDA relaxation in VASP, 5 runs (8 atoms): 257 to 418 s each on 16 vCPUs (AMD EPYC).", "LDA single point and bands in VASP, 2 runs (8 atoms): 113 to 160 s each on 16 vCPUs (AMD EPYC, Intel Xeon).", "LDA single points in VASP, 2 runs (8 atoms): 510 to 537 s each on 8 vCPUs (Intel Xeon).", "HSE06-D3(BJ) single point in VASP, 4 runs (8 atoms): 2,017 to 2,779 s each on 32 vCPUs (AMD EPYC, Intel Xeon).", "r²SCAN+rVV10 single points with spin in VASP, 2 runs (8 atoms): 746 to 1,023 s each on 16 vCPUs (AMD EPYC).", "r²SCAN+rVV10 single points of the layers, together and alone, in VASP, 2 runs (8 atoms): 407 s each on 16 vCPUs (AMD EPYC, Intel Xeon)."]}